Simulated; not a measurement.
{"formula": "Ra2YbSbO6", "space_group": "Fm-3m", "property": "refractive index and optical absorption", "method": {"name": "r²SCAN by independent particles, moved to HSE06's gap, without excitons, local fields, phonons or spin–orbit coupling", "program": "dft", "known_error": "We have no test on compounds of ytterbium, and in our tests on 54 other crystals with direct gaps over 1.2 eV, it missed the refractive index measured below the gap by 3% on average."}, "notes": ["Spin–orbit coupling, which is left out, splits a partly filled f shell, and may change the gap and this spectrum markedly.", "The onsets share the error of HSE06's gap. We have no test on such magnets, and in our tests on 44 magnetic insulators of 3d metals HSE06 missed the measured gap by 0.7 eV on average.", "The remaining notes are on the crystal's structure and ground state.", "Nearly all the compounds of Ra from which the hull is built are copies of like elements' compounds, so a missing competing phase is likelier than usual.", "r²SCAN binds trivalent Yb too weakly, by about 0.6 eV for each Yb atom beyond its usual error, and divalent YbCl₂ by 0.4, in our tests against measurement. It also puts Yb's filled 4f levels too high, which narrows the gap of a compound of divalent Yb or closes it.", "Beside the open 4f shell of trivalent Ce, Eu or Yb, the gap in r²SCAN usually opens at the 4f levels, and was 4 to 8 times too narrow in our tests on five oxides.", "r²SCAN can choose the wrong magnetic order, or give one to a crystal that really has none."], "caution": "Some of these results are doubtful; see the notes after them.", "values": {"refractive_index_at_long_wavelengths": 1.85, "electronic_permittivity": 3.44, "refractive_index_at_589_nm": 1.87, "abbe_number": 64, "onset_of_direct_absorption_at_1_per_μm_eV": 4.56, "onset_above_band_gap_eV": 0.04, "onset_of_direct_absorption_at_10_per_μm_eV": 8.32, "direct_absorption_at_589_nm_per_μm": 0, "efficiency_of_an_ideal_solar_cell_0.5_μm_thick_by_direct_absorption_percent": 0.0}, "structure": {"cell": {"a": 8.472}, "sites": [["Ra", "8c", 0.25, 0.25, 0.25], ["Yb", "4a", 0, 0, 0], ["Sb", "4b", 0.5, 0.5, 0.5], ["O", "24e", 0.2628, 0, 0]], "relaxed_in": "r²SCAN", "starting_structure": "a guess, made by putting other elements into another crystal's structure, with its cell estimated from like compounds, by learned potentials and a fit to DFT's volumes"}, "ground_state": {"method": "r²SCAN", "program": "dft", "energy_above_hull_meV_per_atom": 0, "magnetic_order": "antiferromagnetic", "kind_of_order_is_decided_in_this_method": false}, "notes_on_the_results": {"notes": ["The shift to HSE06's gap, of 3.62 eV, is probably set by d or f levels. It would then be false for the other transitions, and this spectrum far from the real one.", "Every transition is moved up by 3.62 eV, which makes the least direct gap 4.56 eV, as in HSE06. The band gap in HSE06 is 4.51 eV, and without phonons nothing is absorbed between the two.", "The transition across r²SCAN's least direct gap is forbidden or nearly so: its Kane energy 2|p|²/m is under 0.01 eV. No transition at that point up to 3.0 eV higher has a mean Kane energy of 1 eV.", "The polarisations' onsets lie close together: their spread, from where one reaches 1 per μm to where all do, is 0.04 eV.", "Up to 12 eV, the mean ε₂, smoothed by 0.1 eV, has a peak of 0.47 at 4.7 eV.", "The shift exceeds the gap that it corrects, so the strength of the absorption near the edge is uncertain. Where that absorption is strong, the index is uncertain too, even at long wavelengths. In a magnet one shift for all transitions is crude, and those within an ion's own shell, which colour many such crystals, are missing. Its magnetic order, with its orbitals, has less symmetry than the given structure, and so adds to any difference between polarisations. Domains, or warmth, would average that part out. If p, d or f levels of Sb form a band edge, spin–orbit coupling mixes them, which can brighten a weak or forbidden transition, though not one that parity forbids. r²SCAN misplaces the f levels of Yb, so the transitions from or to them are unreliable.", "The order of its spins splits polarisations that the given structure makes alike, so the spread of the onsets is unsure, and the birefringence may owe something to that order.", "The remaining notes are on the crystal's structure and ground state.", "The magnetic order is undecided, since the lowest states are too close to rank with confidence."]}, "run_times": {"this_property": ["HSE06 single point with band energies (20 atoms, 18 k-points, bands at 6 k-points, spin-polarised): 14 min on 32 vCPUs (Intel Xeon).", "r²SCAN single point with independent-particle optics, 2 runs (20 atoms, 147 k-points, spin-polarised): 2.1 min (1 k-point for the optics, 57 empty bands) and 21 min (94 empty bands, k·p interpolation between the k-points) on 16 vCPUs (Intel Xeon).", "Together these used 14 vCPU-hours."]}}